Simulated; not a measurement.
{"material": "amorphous SiO₂/largely crystalline HfO₂ with an oxide layer of 75% Pm and 25% Ce", "family": "dipole layers between amorphous silica and largely crystalline hafnia", "design": {"dopant": "Ce", "codopant": "Pm", "share": 75}, "added_cations_1e14_per_cm2": {"Ce": 1.81, "Pm": 5.44}, "method": "Learned potentials made this structure. NEP89 quenched the two films, and PET-MAD relaxed them, and then, with every mass set to 25 u, melted the middle of the stack at 5000 K, held it at 3200 K for 4.5 ps, cooled it to 1400 K in 9 ps and then to 100 K, and relaxed it. r²SCAN in our DFT code at 500 eV (PAW, Γ point, dipole correction) then relaxed it for up to 12 steps, towards 0.12 eV/Å. Atoms tagged 0 stayed where the potentials put them, and those tagged 2 moved as one body. The undoped stacks' and crystalline oxides' values were calculated beforehand in our DFT code, with the same PAW files. A threshold shift is the vacuum step of a blank, which is the same stack with a layer of HfO₂, less this stack's. The learned potential is poor for open 4f shells, so it melted La in place of Pm, and only the DFT relaxation tells the two apart. There Pm is trivalent, with its 4f electrons held in the core, so their levels are left out of the gap.", "check_against_measurements": "This method missed its check: for six elements, differences between mean shifts were 0.32 V off, where 0.25 was allowed and predicting no change gives 0.44. That supports a large change's direction, and not its size. The other quantities are unchecked. No measured shift was compared for Ce. No measured shift was compared for Pm.", "limits": "There is no silicon channel, gate metal or fixed charge, and the layer was put at the interface by hand. The potentials have no explicit long-range electrostatics. PET-MAD's energies favour large dipoles more than r²SCAN's do, so it probably exaggerates differences between layers. The slab's free faces can set its gap. The melt's height is fixed by an assumed volume for each oxide, which the added thickness mostly repeats.", "note": "This is one small glass. Its step scatters from glass to glass by 0.6 to 1.2 V, depending on the layer, so only the mean of many is a prediction. A state's shares are as our DFT code divides it among the atoms, and another division would give other shares.", "caution": "Some of these results are doubtful; see the notes after them.", "zero_of_the_shifts": "The blank only adds HfO₂ to HfO₂, which should shift nothing, yet its vacuum step lies 0.26 ± 0.05 V from that of the stack with no layer, for an unknown cause. So the zero of these shifts is unsure by about that much, and those from the blank were mostly more negative than the measured ones.", "threshold_shift_of_all_cells_V": {"mean": -0.546, "standard_error": 0.064, "cells": 127, "mean_from_the_stack_with_no_layer": -0.279}, "r2SCAN": {"vacuum_step_hafnia_less_silica_eV": -0.537, "slab_gap_eV": 1.837, "highest_filled_state_shares": {"O": 0.93, "Si": 0.0, "Hf": 0.02, "Ce": 0.03, "Pm": 0.02}, "lowest_empty_state_shares": {"O": 0.03, "Si": 0.0, "Hf": 0.0, "Ce": 0.96, "Pm": 0.0}, "threshold_shift_V": -0.852, "largest_force_left_eV_per_angstrom": 0.291, "dopants": {"Ce": {"effective_coordination_number": 3.81, "oxygen_bond_angstrom": 2.171, "share_of_its_oxygens_on_Si": 0.1, "share_of_its_oxygens_on_Hf": 0.6}, "Pm": {"effective_coordination_number": 5.66, "oxygen_bond_angstrom": 2.351, "share_of_its_oxygens_on_Si": 0.43, "share_of_its_oxygens_on_Hf": 0.53}}, "Si_O_Si_bridges": 43, "oxygens_on_one_Si": 10, "O_O_bonds": 0}, "structure_from_the_learned_potentials": {"cell_angstrom": [10.5, 10.5, 29.0], "elements": "O O O Si O O Si Si O O O O O O Si O O Si Si O O O Si O O Si Si Si Si O O O Si Si O O O O O O O O O Si O Si O O O O O O Si Si Si O Si O Si O Si O O Si O Si Si O O O O O O O Hf O O O Hf O O O Hf O O O O Hf Hf Hf O Hf Hf Hf O Hf Hf O Hf O Hf Hf O O O Hf Hf O O O O O Hf O O O Hf O O O Hf Hf O Hf O Hf Hf O O O O O O O O O Hf O O O O O O O Ce O Pm O Pm Ce O O O O Pm O Pm O O O O Pm Pm O O", "tags": "001010111011001110000110000011110101011110001100110011000111111100001100212122211211121222112121112111212212211112122212222121111112221122221212111111111111111111111", "positions_angstrom": [[1.993, 1.491, 8.64], [4.124, 2.274, 7.243], [3.018, 7.497, 11.739], [9.264, 4.665, 5.719], [8.683, 8.81, 9.733], [5.684, 2.677, 5.212], [4.742, 9.863, 9.315], [10.016, 4.365, 13.959], [8.046, 0.784, 10.013], [8.797, 4.752, 7.273], [6.088, 8.19, 16.635], [0.983, 5.615, 9.246], [2.145, 7.383, 7.703], [10.11, 0.345, 8.395], [6.184, 5.395, 10.072], [2.074, 9.772, 11.815], [3.033, 3.653, 9.552], [0.971, 0.713, 7.633], [4.201, 2.12, 5.637], [4.209, 0.537, 5.275], [8.827, 8.846, 5.728], [6.697, 5.188, 13.984], [8.699, 10.246, 8.964], [0.707, 1.694, 6.35], [6.186, 9.282, 5.708], [2.077, 8.446, 6.47], [9.853, 7.606, 6.038], [4.667, 9.713, 6.096], [5.779, 4.483, 12.865], [6.806, 10.231, 18.021], [6.403, 4.414, 11.353], [6.484, 4.574, 8.714], [0.854, 7.152, 8.668], [9.526, 3.626, 11.089], [7.365, 2.613, 7.342], [5.262, 3.081, 13.437], [4.688, 10.034, 7.684], [3.429, 8.932, 9.595], [9.494, 4.653, 12.365], [1.003, 8.108, 9.977], [6.025, 8.92, 9.724], [10.065, 7.369, 7.665], [2.804, 2.816, 5.064], [7.881, 3.848, 8.26], [4.662, 0.627, 10.276], [8.153, 0.936, 11.628], [1.689, 9.894, 7.075], [1.978, 3.761, 7.341], [0.601, 3.424, 10.643], [7.229, 6.622, 10.092], [3.549, 8.567, 5.795], [7.71, 10.076, 7.732], [3.688, 6.047, 11.489], [1.73, 4.476, 10.127], [2.926, 2.761, 8.21], [8.186, 3.61, 5.046], [1.425, 3.113, 5.956], [7.319, 8.412, 11.992], [8.468, 8.91, 13.095], [9.727, 7.958, 13.253], [7.303, 8.207, 10.387], [6.859, 1.116, 12.468], [4.872, 9.884, 14.75], [2.361, 8.649, 10.732], [9.304, 6.249, 5.302], [7.235, 2.443, 5.72], [7.643, 9.903, 6.121], [7.726, 0.898, 5.43], [8.702, 3.74, 9.689], [4.581, 5.638, 12.756], [0.268, 4.088, 5.385], [0.856, 7.983, 5.487], [8.286, 4.881, 23.902], [7.019, 8.479, 19.885], [1.742, 3.128, 23.526], [0.824, 1.984, 16.664], [8.284, 1.382, 23.898], [0.271, 10.129, 22.14], [9.657, 8.378, 22.427], [1.759, 0.001, 18.054], [8.955, 3.805, 15.114], [0.269, 3.13, 22.139], [2.872, 10.141, 19.795], [7.623, 9.155, 14.442], [1.178, 3.447, 18.959], [2.994, 10.136, 21.943], [0.346, 5.555, 14.648], [1.743, 10.129, 23.528], [1.743, 6.628, 23.522], [6.994, 6.629, 23.53], [4.036, 3.032, 18.258], [2.844, 3.0, 19.867], [4.409, 8.381, 22.424], [0.339, 1.476, 18.628], [3.037, 8.381, 23.894], [8.189, 10.16, 19.713], [8.297, 6.75, 19.757], [1.73, 8.493, 19.832], [6.99, 3.128, 23.526], [1.697, 1.291, 20.177], [5.484, 1.404, 18.534], [5.527, 8.352, 18.587], [0.594, 1.38, 23.954], [9.08, 10.264, 12.287], [3.037, 4.878, 23.892], [9.657, 1.379, 22.427], [6.551, 10.155, 15.883], [5.846, 8.383, 23.954], [5.519, 3.128, 22.136], [9.561, 10.359, 18.241], [2.795, 1.128, 14.032], [9.23, 2.829, 18.071], [9.853, 1.787, 15.391], [2.996, 6.631, 21.938], [9.186, 2.2, 11.774], [5.521, 6.631, 22.14], [4.404, 1.378, 22.426], [0.596, 4.882, 23.952], [6.959, 1.333, 19.967], [8.245, 10.13, 21.943], [6.992, 10.129, 23.526], [9.655, 4.88, 22.427], [8.287, 8.379, 23.9], [5.124, 4.909, 18.335], [0.596, 8.376, 23.953], [2.828, 6.791, 19.786], [8.167, 3.025, 19.747], [9.072, 4.855, 20.207], [3.474, 6.997, 14.847], [4.301, 10.061, 18.303], [9.227, 6.681, 17.996], [8.244, 6.629, 21.944], [0.271, 6.629, 22.132], [5.845, 4.879, 23.951], [5.397, 5.098, 16.401], [1.453, 6.224, 18.496], [4.408, 4.879, 22.422], [5.843, 1.379, 23.953], [2.99, 3.125, 21.939], [3.036, 1.381, 23.902], [3.867, 4.887, 20.185], [8.241, 3.133, 21.942], [9.466, 8.419, 20.261], [5.523, 10.13, 22.134], [2.8, 0.235, 15.912], [4.645, 5.961, 10.178], [0.918, 1.093, 12.543], [0.146, 0.294, 14.465], [6.6, 3.244, 15.554], [5.357, 6.938, 14.982], [4.228, 8.395, 20.308], [5.368, 1.362, 16.464], [0.342, 2.948, 13.877], [7.935, 1.196, 15.622], [0.012, 4.784, 17.445], [4.232, 1.361, 20.253], [4.681, 0.749, 12.658], [1.741, 8.918, 15.846], [9.467, 1.44, 20.302], [2.37, 5.11, 11.463], [6.505, 6.149, 19.062], [0.394, 8.431, 17.927], [1.309, 7.625, 13.963], [6.56, 3.367, 18.469], [4.13, 6.811, 18.25]]}, "structure_after_r2SCAN": {"cell_angstrom": [10.5, 10.5, 29.0], "elements": "O O O Si O O Si Si O O O O O O Si O O Si Si O O O Si O O Si Si Si Si O O O Si Si O O O O O O O O O Si O Si O O O O O O Si Si Si O Si O Si O Si O O Si O Si Si O O O O O O O Hf O O O Hf O O O Hf O O O O Hf Hf Hf O Hf Hf Hf O Hf Hf O Hf O Hf Hf O O O Hf Hf O O O O O Hf O O O Hf O O O Hf Hf O Hf O Hf Hf O O O O O O O O O Hf O O O O O O O Ce O Pm O Pm Ce O O O O Pm O Pm O O O O Pm Pm O O", "tags": "001010111011001110000110000011110101011110001100110011000111111100001100212122211211121222112121112111212212211112122212222121111112221122221212111111111111111111111", "positions_angstrom": [[1.993, 1.491, 8.64], [4.124, 2.274, 7.243], [2.913, 7.584, 11.551], [9.264, 4.665, 5.719], [8.617, 8.954, 9.783], [5.684, 2.677, 5.212], [4.677, 10.085, 9.331], [10.231, 4.821, 13.698], [8.091, 0.996, 9.928], [8.797, 4.752, 7.273], [6.059, 8.953, 16.191], [1.026, 5.646, 9.295], [2.145, 7.383, 7.703], [10.11, 0.345, 8.395], [6.135, 5.55, 9.885], [1.742, 9.771, 11.857], [3.062, 3.655, 9.546], [0.971, 0.713, 7.633], [4.201, 2.12, 5.637], [4.209, 0.537, 5.275], [8.827, 8.846, 5.728], [6.984, 5.675, 13.666], [8.676, 10.342, 8.962], [0.707, 1.694, 6.35], [6.186, 9.282, 5.708], [2.077, 8.446, 6.47], [9.853, 7.606, 6.038], [4.667, 9.713, 6.096], [5.969, 4.899, 12.714], [6.94, 10.942, 17.578], [6.429, 4.609, 11.176], [6.49, 4.649, 8.6], [0.854, 7.152, 8.668], [9.558, 3.799, 11.035], [7.365, 2.613, 7.342], [5.517, 3.528, 13.4], [4.688, 10.034, 7.684], [3.28, 9.289, 9.64], [9.599, 5.003, 12.133], [0.914, 8.203, 9.888], [5.915, 9.153, 9.903], [10.065, 7.369, 7.665], [2.804, 2.816, 5.064], [7.881, 3.848, 8.26], [4.624, 0.968, 10.119], [8.152, 1.124, 11.55], [1.689, 9.894, 7.075], [1.978, 3.761, 7.341], [0.63, 3.444, 10.63], [7.11, 6.826, 9.902], [3.549, 8.567, 5.795], [7.71, 10.076, 7.732], [3.7, 6.193, 11.365], [1.789, 4.495, 10.151], [2.926, 2.761, 8.21], [8.186, 3.61, 5.046], [1.425, 3.113, 5.956], [7.395, 8.423, 12.013], [8.556, 9.125, 13.009], [9.813, 8.233, 13.311], [7.228, 8.356, 10.4], [6.842, 1.136, 12.361], [4.892, 10.774, 14.369], [2.205, 8.8, 10.694], [9.304, 6.249, 5.302], [7.235, 2.443, 5.72], [7.643, 9.903, 6.121], [7.726, 0.898, 5.43], [8.73, 3.822, 9.648], [4.717, 5.978, 12.586], [0.268, 4.088, 5.385], [0.856, 7.983, 5.487], [8.434, 5.639, 23.415], [7.179, 9.222, 19.428], [1.889, 3.886, 23.039], [1.156, 2.641, 16.277], [8.431, 2.14, 23.411], [0.418, 10.888, 21.654], [9.804, 9.137, 21.94], [1.86, 0.629, 17.637], [9.205, 4.48, 14.956], [0.416, 3.889, 21.652], [3.03, 10.858, 19.338], [7.647, 9.539, 14.27], [1.299, 4.186, 18.513], [3.141, 10.894, 21.456], [0.717, 5.931, 14.316], [1.89, 10.887, 23.042], [1.89, 7.386, 23.035], [7.141, 7.387, 23.043], [4.218, 3.802, 17.821], [2.995, 3.764, 19.395], [4.556, 9.139, 21.938], [0.541, 2.183, 18.21], [3.184, 9.139, 23.408], [8.335, 10.902, 19.213], [8.439, 7.491, 19.271], [1.874, 9.216, 19.412], [7.137, 3.886, 23.04], [1.876, 2.029, 19.718], [5.624, 2.147, 18.097], [5.654, 9.093, 18.156], [0.741, 2.138, 23.468], [9.14, 10.457, 12.145], [3.184, 5.636, 23.406], [9.804, 2.137, 21.94], [6.591, 10.906, 15.453], [5.993, 9.141, 23.468], [5.666, 3.886, 21.65], [9.703, 11.122, 17.724], [2.696, 1.611, 13.497], [9.402, 3.474, 17.497], [9.955, 2.403, 15.252], [3.143, 7.389, 21.452], [9.098, 2.442, 11.795], [5.668, 7.389, 21.653], [4.551, 2.136, 21.94], [0.743, 5.64, 23.465], [7.134, 2.101, 19.48], [8.392, 10.888, 21.457], [7.139, 10.887, 23.04], [9.802, 5.638, 21.94], [8.434, 9.137, 23.413], [5.266, 5.679, 17.878], [0.743, 9.135, 23.466], [2.948, 7.519, 19.308], [8.354, 3.758, 19.234], [9.235, 5.586, 19.674], [3.813, 7.884, 14.256], [4.448, 10.829, 17.852], [9.373, 7.402, 17.506], [8.391, 7.387, 21.457], [0.418, 7.387, 21.646], [5.992, 5.637, 23.465], [5.577, 5.84, 15.959], [1.565, 6.972, 18.02], [4.555, 5.637, 21.936], [5.99, 2.137, 23.466], [3.137, 3.883, 21.453], [3.183, 2.139, 23.416], [4.003, 5.64, 19.721], [8.388, 3.891, 21.456], [9.626, 9.17, 19.738], [5.67, 10.888, 21.647], [2.623, 0.813, 15.474], [4.574, 6.061, 9.994], [0.783, 1.302, 12.4], [0.293, 0.797, 14.468], [6.889, 3.964, 15.389], [5.688, 7.608, 14.52], [4.366, 9.141, 19.832], [5.614, 2.189, 16.088], [0.365, 3.316, 13.599], [8.047, 1.847, 15.125], [0.139, 5.523, 17.041], [4.374, 2.122, 19.796], [4.707, 1.545, 12.419], [1.753, 9.369, 15.579], [9.632, 2.191, 19.812], [2.496, 5.112, 11.463], [6.65, 6.916, 18.594], [0.493, 9.121, 17.605], [1.506, 8.044, 13.78], [6.766, 4.148, 17.955], [4.26, 7.537, 17.799]]}, "notes_on_the_results": {"known_limit": "Where our DFT code holds a lanthanide's 4f shell in the core, it uses pslibrary's PAW files with an added f projector. That projector was set by agreement with VASP, so a repeat in VASP isn't wholly independent. "}, "run_times": ["melt and quench of 2 cells with the learned potential PET-MAD, 64 runs (165 atoms): 2,588 to 6,067 s each on 4 vCPUs (AMD EPYC, Intel Xeon).", "r²SCAN relaxation in our DFT code, 128 runs (165 atoms): 529 to 2,604 s each on 16 vCPUs (AMD EPYC, Intel Xeon).", "HSE06 single point in our DFT code, 4 runs (165 atoms): 817 to 1,322 s each on 16 vCPUs (AMD EPYC, Intel Xeon)."]}